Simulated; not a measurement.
{"formula": "ScRhCuGa", "space_group": "F-43m", "property": "relaxed structure and formation energy", "method": {"name": "r²SCAN", "program": "dft", "known_error": "On alloys and other crystals with few anions or none in our tests, it missed measured formation enthalpies by 0.05 eV per atom and volumes by 1.5% on average. Its competing phases and elements may have used any of our builds. Put on one zero, their energies agreed within 0.13 meV per atom in nine of ten, but about one magnetic run in fifty ended in another state."}, "notes": ["A learned potential took the relaxation's first steps, and DFT finished it. No distortion of lower symmetry was looked for, except any that an order of spins or orbitals brings, so the crystal may be unstable against one.", "The hull is built from a list of measured and predicted phases of these elements, in the same method. Most of those were relaxed by a learned potential and then loosely by DFT, which in a few left the potential's cell as it was.", "In our tests the cohesive energies of 22 transition metals missed by 0.4 eV per atom on average, and a compound carries its elements' errors in proportion.", "The states at the Fermi level are averaged over about 0.1 eV.", "The formation energy is relative to hcp Sc (ferromagnetic in r²SCAN, unlike the real metal; the moments lower that metal by about 40 meV per Sc atom), fcc Rh, fcc Cu and α-Ga.", "Our list of phases has no other structure of this formula, so none was compared."], "structure": {"cell": {"a": 6.189}, "sites": [["Sc", "4a", 0, 0, 0], ["Rh", "4c", 0.25, 0.25, 0.25], ["Cu", "4d", 0.75, 0.75, 0.75], ["Ga", "4b", 0.5, 0.5, 0.5]], "relaxed_in": "r²SCAN", "before_relaxation": {"source": "a calculated one from the Open Quantum Materials Database", "space_group": "F-43m", "cell": {"a": 6.239}, "sites": [["Sc", "4a", 0, 0, 0], ["Rh", "4c", 0.25, 0.25, 0.25], ["Cu", "4d", 0.75, 0.75, 0.75], ["Ga", "4b", 0.5, 0.5, 0.5]]}}, "values": {"formation_energy_eV_per_atom": -0.622, "energy_above_hull_meV_per_atom": 107, "cohesive_energy_eV_per_atom": 4.67, "band_gap_eV": 0.0, "states_at_fermi_level_per_eV_per_atom": 0.53, "unenhanced_sommerfeld_coefficient_mJ_per_K2_per_mol_of_atoms": 1.25, "density_g_per_cm3": 7.88, "volume_Å3_per_atom": 14.81, "magnetic_order": "none", "dimensions_of_bonding": 3, "is_polar": false, "nearest_neighbours_Å": {"Rh–Ga": 2.68, "Sc–Cu": 2.68, "Sc–Rh": 2.68}, "neighbours": {"Sc": "4 Rh at 2.68 Å, 4 Cu at 2.68 Å and 6 Ga at 3.09 Å", "Rh": "4 Ga at 2.68 Å, 4 Sc at 2.68 Å and 6 Cu at 3.09 Å", "Cu": "4 Sc at 2.68 Å, 4 Ga at 2.68 Å and 6 Rh at 3.09 Å", "Ga": "4 Rh at 2.68 Å, 4 Cu at 2.68 Å and 6 Sc at 3.09 Å"}, "lowest_mixture_of_other_formulas": [{"formula": "ScRh2Ga", "space_group": "Fm-3m", "share_of_atoms": 0.5, "formation_energy_eV_per_atom": -1.038, "structure_is_from": "the Materials Project"}, {"formula": "ScCuGa", "space_group": "Imm2", "share_of_atoms": 0.375, "formation_energy_eV_per_atom": -0.561, "structure_is_from": "Alexandria"}, {"formula": "Cu", "share_of_atoms": 0.125}], "energy_above_that_mixture_meV_per_atom": 107}, "notes_on_the_results": {"notes": ["No lower state came from starting with parallel or opposed spins."]}, "run_times": {"relaxation_and_ground_state": ["The learned potential PET-MAD, first guess at the structure, which DFT may not use (4 atoms): 18 s on 4 vCPUs (AMD EPYC).", "r²SCAN single point, 7 runs: from 5 s (4 atoms, 8×8×8 k-mesh, light settings) to 24 s (8 atoms, 256 k-points, spin-polarised, light settings) on 4 vCPUs (Intel Xeon), summing to 88 s.", "r²SCAN relaxation, 2 runs (4 atoms, 4 steps): 11 s (9×9×9 k-mesh) and 17 s (15×15×15 k-mesh) on 4 vCPUs (Intel Xeon).", "r²SCAN single point with band energies (4 atoms, 9×9×9 k-mesh, bands at 132 k-points): 12 s on 4 vCPUs (Intel Xeon).", "Together these used 9.7 vCPU-minutes."]}}